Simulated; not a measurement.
{"formula": "Cs8Ag2HgO", "space_group": "P-1", "property": "relaxed structure and formation energy", "method": {"name": "r²SCAN", "program": "dft", "known_error": "On alloys and other crystals with few anions or none in our tests, it missed measured formation enthalpies by 0.05 eV per atom and volumes by 1.5% on average. Its competing phases and elements may have used any of our builds. Put on one zero, their energies agreed within 0.13 meV per atom in nine of ten, but about one magnetic run in fifty ended in another state."}, "notes": ["The values with spin–orbit coupling rest on a further run, with no atom moved and the spins started along c. All the others leave it out.", "The hull is built from a list of measured and predicted phases of these elements, in the same method. Most of those were relaxed by a learned potential and then loosely by DFT, which in a few left the potential's cell as it was.", "In our tests the cohesive energies of 22 transition metals missed by 0.4 eV per atom on average, and a compound carries its elements' errors in proportion.", "A label such as Cs1 counts that element's sites, in the structure's order.", "The formation energy is relative to bcc Cs, fcc Ag, solid Hg and O₂ molecules.", "Our list of phases has no other structure of this formula, so none was compared.", "r²SCAN can give a metal moments that are too large, or that the real one lacks, and can choose the wrong order."], "caution": "Some of these results are doubtful; see the notes after them.", "values": {"formation_energy_eV_per_atom": -0.27, "energy_above_hull_meV_per_atom": 75, "cohesive_energy_eV_per_atom": 1.48, "band_gap_eV": 0.0, "states_at_fermi_level_per_eV_per_atom": 0.27, "unenhanced_sommerfeld_coefficient_mJ_per_K2_per_mol_of_atoms": 0.64, "density_g_per_cm3": 3.62, "volume_Å3_per_atom": 57.2, "magnetic_order": "antiferromagnetic", "kind_of_order_is_decided_in_this_method": true, "net_moment_μB_per_formula_unit": 0.0, "formation_energy_with_spin_orbit_eV_per_atom": -0.278, "band_gap_with_spin_orbit_eV": 0.0, "dimensions_of_bonding": 3, "is_polar": false, "nearest_neighbours_Å": {"Ag–Ag": 2.83, "Cs–O": 2.84, "Cs–Hg": 3.64, "Cs–Ag": 3.8}, "neighbours": {"Cs1": "1 O at 2.89 Å, 2 Ag at 3.86 and 4.01 Å and 5 Cs (4 at 3.98 to 4.16 and 1 at 4.68 Å)", "Cs2": "1 O at 2.98 Å, 1 Hg at 3.76 Å, 2 Ag at 3.80 and 3.83 Å and 9 Cs (4 at 3.96 to 4.27 and 5 at 4.90 to 5.30 Å)", "Cs3": "1 O at 2.84 Å, 1 Hg at 3.64 Å, 1 Ag at 3.86 Å and 6 Cs at 3.96 to 4.80 Å", "Cs4": "2 Ag at 4.11 and 4.23 Å, 1 Hg at 4.25 Å and 8 Cs at 4.27 to 5.33 Å", "Ag": "1 Ag at 2.83 Å and 7 Cs at 3.80 to 4.23 Å", "Hg": "6 Cs (2 at 3.64, 2 at 3.76 and 2 at 4.25 Å)", "O": "6 Cs (2 at 2.84, 2 at 2.89 and 2 at 2.98 Å) [OCs₆ octahedron, angles 86 to 94°]"}, "lowest_mixture_of_other_formulas": [{"formula": "Cs7O", "space_group": "P-6m2", "share_of_atoms": 0.667, "formation_energy_eV_per_atom": -0.453, "structure_is_from": "the Materials Project"}, {"formula": "CsHg", "space_group": "P-1", "share_of_atoms": 0.167, "formation_energy_eV_per_atom": -0.253, "structure_is_from": "the Materials Project"}, {"formula": "Ag", "share_of_atoms": 0.167}], "energy_above_that_mixture_meV_per_atom": 75}, "structure": {"cell": {"a": 8.154, "b": 8.785, "c": 9.752, "alpha": 91.48, "beta": 98.61, "gamma": 95.89}, "sites": [["Cs", "2i", 0.1506, 0.7329, 0.423], ["Cs", "2i", 0.2175, 0.1923, 0.3371], ["Cs", "2i", 0.2566, 0.0769, 0.7293], ["Cs", "2i", 0.2873, 0.6248, 0.9842], ["Ag", "2i", 0.4442, 0.4722, 0.6283], ["Hg", "1a", 0, 0, 0], ["O", "1b", 0, 0, 0.5]], "relaxed_in": "r²SCAN", "before_relaxation": {"source": "a calculated one from the Alexandria database", "space_group": "P-1", "cell": {"a": 8.212, "b": 8.915, "c": 10.031, "alpha": 92.77, "beta": 98.01, "gamma": 95.96}, "sites": [["Cs", "2i", 0.1508, 0.7282, 0.425], ["Cs", "2i", 0.2213, 0.1898, 0.3354], ["Cs", "2i", 0.2574, 0.0807, 0.7244], ["Cs", "2i", 0.2798, 0.6228, 0.9754], ["Ag", "2i", 0.438, 0.4737, 0.6265], ["Hg", "1a", 0, 0, 0], ["O", "1b", 0, 0, 0.5]]}}, "notes_on_the_results": {"notes": ["DFT reaches this structure both by itself and after a learned potential has taken the relaxation's first steps. No distortion of lower symmetry was looked for, except any that an order of spins or orbitals brings, so the crystal may be unstable against one.", "The states at the Fermi level are averaged over about 0.1 eV. Its bands overlap so little that this average may be what gives it most of them, so they and the Sommerfeld coefficient are only rough.", "It has no gap, as the valence and conduction bands overlap, by at least 0.03 eV.", "With spin–orbit coupling it has no gap, as the valence and conduction bands touch. Without it there is none, as they overlap by at least 0.03 eV."]}, "run_times": {"relaxation_and_ground_state": ["The learned potential PET-MAD, first guess at the structure, which DFT may not use (12 atoms): 15 s on 4 vCPUs (AMD EPYC).", "r²SCAN single point (12 atoms, 18 k-points, spin-polarised): 97 s on 4 vCPUs (Intel Xeon).", "r²SCAN single point, 14 runs: from 13 s (12 atoms, 48 k-points, light settings) to 3.9 min (24 atoms, 30 k-points, spin-polarised, light settings) on 16 vCPUs, summing to 16 min.", "r²SCAN relaxation, 6 runs (spin-polarised): from 51 s (12 atoms, 24 k-points, 5 steps) to 14 min (24 atoms, 90 k-points, 5 steps) on 16 vCPUs (Intel Xeon), summing to 29 min.", "r²SCAN single point with band energies, 3 runs (24 atoms, 90 k-points, spin-polarised): from 3.5 min (bands at 30 k-points) to 7.5 min (bands at 112 k-points) on 16 vCPUs (Intel Xeon), summing to 16 min.", "r²SCAN single point with density of states, 2 runs (24 atoms, 18 k-points, 144-point k-mesh for the density of states, spin-polarised): 2.6 to 6.0 min each on 16 vCPUs.", "r²SCAN+SOC single point with density of states (24 atoms, 18 k-points, 144-point k-mesh for the density of states): 7.7 min on 16 vCPUs (Intel Xeon).", "r²SCAN+SOC single point with band energies (24 atoms, 18 k-points, bands at 14 k-points): 2.4 min on 16 vCPUs (AMD EPYC).", "Together these used 21 vCPU-hours."]}}